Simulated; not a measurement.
{"formula": "Sc6Sn2Si", "space_group": "P-62m", "property": "magnetic ordering temperature, exchange couplings and magnons", "method": {"name": "r²SCAN linear response, with a classical Monte Carlo", "program": "The DFT code and UppASD 6.0.2"}, "notes": ["The spins are turned slightly, with all the electrons free to relax, and the energy is mapped on E = −Σ J e·e over pairs of unit vectors, so a positive J favours parallel spins.", "The Curie–Weiss temperature is much rougher than an ordering temperature, and can have the wrong sign where couplings compete.", "A coupling's neighbours are the number of such pairs that an atom of its first site has, on average.", "An element's sites are numbered as they come in the structure.", "The values leave out spin–orbit coupling.", "The remaining notes are on the crystal's structure and ground state.", "r²SCAN can give a metal moments that are too large, or that the real one lacks, and can choose the wrong order."], "caution": "Some of these results are doubtful; see the notes after them.", "values": {"curie_temperature_K": 647, "mean_field_temperature_K": 962, "curie_weiss_temperature_K": 950, "model_keeps_the_order": true, "magnon_bandwidth_meV": 865, "spin_wave_stiffness_meV_Å2": 529, "exchange_stiffness_pJ_per_m": 6.1, "mean_spins_with_what_they_induce_μB": {"Sc1": 0.96, "Sc2": 0.99}, "chief_couplings": [{"pair": "Sc1–Sc1", "distance_Å": 3.21, "neighbours": 2, "J_meV": 26.5}, {"pair": "Sc1–Sc1", "distance_Å": 4.03, "neighbours": 2, "J_meV": 8.3}, {"pair": "Sc1–Sc2", "distance_Å": 3.35, "neighbours": 4, "J_meV": 38.0}, {"pair": "Sc1–Sc2", "distance_Å": 3.39, "neighbours": 2, "J_meV": 27.3}, {"pair": "Sc1–Sc2", "distance_Å": 5.31, "neighbours": 2, "J_meV": 6.2}, {"pair": "Sc2–Sc2", "distance_Å": 4.04, "neighbours": 6, "J_meV": 6.5}]}, "structure": {"cell": {"a": 7.64, "c": 4.035}, "sites": [["Sc", "3f", 0.2427, 0, 0], ["Sc", "3g", 0.5995, 0, 0.5], ["Sn", "2c", "1/3", "2/3", 0], ["Si", "1b", 0, 0, 0.5]], "relaxed_in": "r²SCAN", "starting_structure": "a calculated one from the Alexandria database"}, "ground_state": {"method": "r²SCAN", "program": "dft", "energy_above_hull_meV_per_atom": 5, "magnetic_order": "ferromagnetic"}, "notes_on_the_results": {"notes": ["In this calculation it is a metal. The moments on Sn (0.16 μB) and Si (0.19 μB) count as induced, and not as spins. Induced moments are by Hirshfeld's partitioning.", "All of one atom's couplings add up to: Sc1 +275, Sc2 +218 meV. The model fades them out between 12 and 24 Å, and each sum is of the faded ones, though the chief couplings are given whole.", "In the model this order is stable against every small turn, so no spiral, canting or other order lies lower.", "Moments this small change their size as they turn, which the model leaves out, so the temperatures may be wrong by a factor of two or more.", "The magnons are from linear spin-wave theory without anisotropy. The higher magnons would be broadened by the electrons' spin flips. The model holds these small moments at a fixed size, so its magnons may be far off.", "The response is on a k-mesh of 588 points, with a smearing of 0.1 eV.", "A metal's distant couplings converge slowly. In our test on 142 metals of up to 16 atoms, by the force theorem, a k-mesh 1.5 times as fine, with the couplings faded out by 36 Å, changed the mean-field temperature by a median 1%. It changed those stiffnesses and magnon speeds that we would give as values by a median 3%, and one in ten by over 14%, and it reversed the order's stability against small turns in 9 of the metals."]}, "run_times": {"this_property": ["r²SCAN single point (9 atoms, 112 k-points, spin-polarised, light settings): 18 s on 4 vCPUs (Intel Xeon).", "r²SCAN single point with exchange couplings (9 atoms, 588 k-points, spin-polarised): 6.7 min on 16 vCPUs (Intel Xeon).", "UppASD, classical Heisenberg Monte Carlo temperature scan with the model's ground state and spin waves (6 spins and 5,130 couplings per cell, supercells of some thousands of spins): 7.3 min on 4 vCPUs (AMD EPYC).", "Together these used 2.3 vCPU-hours."]}}